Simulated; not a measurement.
{"formula": "V2Pt9Ga", "space_group": "P4/mmm", "property": "plasma frequency and Fermi velocity", "method": {"name": "r²SCAN", "program": "The DFT code and BoltzTraP2 26.3.1", "known_error": "In our tests on 28 metals, its plasma frequencies missed the measured ones by 13% in the median and were mostly too high, most of all in the magnets Fe and FeSn, at 1.7 and 2.6 times the measured."}, "notes": ["BoltzTraP2 interpolated the bands from 1053 irreducible k-points. The sums over the Fermi surface are at 300 K, without spin–orbit coupling. The plasma frequency is Drude's, unscreened. All electrons are taken to have one mean free path λ, which isn't calculated. Correlations that make electrons heavier are left out.", "These are the figures of the magnetic order that is given, and can change much with that order.", "The remaining notes are on the crystal's structure and ground state.", "r²SCAN can give a metal moments that are too large, or that the real one lacks, and can choose the wrong order."], "structure": {"cell": {"a": 3.891, "c": 11.765}, "sites": [["V", "2g", 0, 0, 0.3301], ["Pt", "1c", 0.5, 0.5, 0], ["Pt", "2e", 0, 0.5, 0.5], ["Pt", "2h", 0.5, 0.5, 0.3347], ["Pt", "4i", 0, 0.5, 0.1706], ["Ga", "1a", 0, 0, 0]], "relaxed_in": "r²SCAN", "starting_structure": "a calculated one from the Alexandria database"}, "values": {"plasma_frequency_eV": 3.54, "rms_fermi_velocity_1e5_m_per_s": 3.64, "resistivity_times_mean_free_path_1e-16_ohm_m2": 15.6, "lowest_plasma_frequency_eV": 2.44, "highest_plasma_frequency_eV": 3.98, "resistivity_times_mean_free_path_along_best_axis_1e-16_ohm_m2": 12.7, "resistivity_times_mean_free_path_along_worst_axis_1e-16_ohm_m2": 28.7}, "ground_state": {"method": "r²SCAN", "program": "dft", "energy_above_hull_meV_per_atom": 2, "magnetic_order": "antiferromagnetic"}, "notes_on_the_results": {"notes": ["The plasma frequency is 3.98 eV in the ab plane and 2.44 along c, with a root mean square of 3.54. On their own k-mesh, these sums have 0.54 states per eV and atom at the Fermi level.", "The resistivity times λ is 12.7 × 10⁻¹⁶ Ω m² in the ab plane and 28.7 along c, with a harmonic mean of 15.6."]}, "run_times": {"this_property": ["r²SCAN single point with band energies, 18 runs (24 atoms, 324 k-points, spin-polarised): from 62 s (bands at 211 k-points) to 4.0 min (bands at 160 k-points) on 16 vCPUs, summing to 47 min.", "BoltzTraP2, band interpolation and Boltzmann transport, 5 runs (24 atoms): from 5 s (40 bands, 36 irreducible k-points) to 19 s (48 bands, 1,053 irreducible k-points) on 4 vCPUs (AMD EPYC), summing to 48 s.", "Together these used 13 vCPU-hours."]}}